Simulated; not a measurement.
{"formula": "Y3MgPd3", "space_group": "Cmcm", "property": "relaxed structure and formation energy", "method": {"name": "r²SCAN", "program": "dft", "known_error": "On alloys and other crystals with few anions or none in our tests, it missed measured formation enthalpies by 0.05 eV per atom and volumes by 1.5% on average. Its competing phases and elements may have used any of our builds. Put on one zero, their energies agreed within 0.13 meV per atom in nine of ten, but about one magnetic run in fifty ended in another state."}, "notes": ["A learned potential took the relaxation's first steps, and DFT finished it. No distortion of lower symmetry was looked for, except any that an order of spins or orbitals brings, so the crystal may be unstable against one.", "The hull is built from a list of measured and predicted phases of these elements, in the same method. Most of those were relaxed by a learned potential and then loosely by DFT, which in a few left the potential's cell as it was.", "In our tests the cohesive energies of 22 transition metals missed by 0.4 eV per atom on average, and a compound carries its elements' errors in proportion.", "The states at the Fermi level are averaged over about 0.1 eV.", "A label such as Y1 counts that element's sites, in the structure's order.", "The formation energy is relative to hcp Y (ferromagnetic in r²SCAN, unlike the real metal; the moments lower that metal by about 40 meV per Y atom), hcp Mg and fcc Pd (ferromagnetic in r²SCAN, unlike the real metal; the moments lower that metal by about 10 meV per Pd atom).", "Our list of phases has no other structure of this formula, so none was compared."], "structure": {"cell": {"a": 4.204, "b": 10.473, "c": 14.101}, "sites": [["Y", "4c", 0, 0.0318, 0.25], ["Y", "8f", 0, 0.3039, 0.1068], ["Mg", "4a", 0, 0, 0], ["Pd", "4c", 0, 0.7563, 0.25], ["Pd", "8f", 0, 0.4064, 0.593]], "relaxed_in": "r²SCAN", "before_relaxation": {"source": "a calculated one from the Alexandria database", "space_group": "Cmcm", "cell": {"a": 4.209, "b": 10.534, "c": 14.19}, "sites": [["Y", "4c", 0, 0.032, 0.25], ["Y", "8f", 0, 0.3038, 0.1069], ["Mg", "4a", 0, 0, 0], ["Pd", "4c", 0, 0.7575, 0.25], ["Pd", "8f", 0, 0.4064, 0.5932]]}}, "values": {"formation_energy_eV_per_atom": -0.78, "energy_above_hull_meV_per_atom": 41, "cohesive_energy_eV_per_atom": 4.55, "band_gap_eV": 0.0, "states_at_fermi_level_per_eV_per_atom": 0.66, "unenhanced_sommerfeld_coefficient_mJ_per_K2_per_mol_of_atoms": 1.56, "density_g_per_cm3": 6.53, "volume_Å3_per_atom": 22.17, "magnetic_order": "none", "dimensions_of_bonding": 3, "is_polar": false, "nearest_neighbours_Å": {"Mg–Pd": 2.66, "Pd–Pd": 2.79, "Y–Pd": 2.89}, "neighbours": {"Y1": "7 Pd (1 at 2.89, 4 at 3.12 and 2 at 3.15 Å), 2 Y at 3.49 Å and 2 Mg at 3.54 Å", "Y2": "6 Pd at 2.96 to 3.05 Å, 3 Mg (2 at 3.30 and 1 at 3.52 Å) and 1 Y at 3.49 Å", "Mg": "4 Pd at 2.66 Å and 8 Y (4 at 3.30, 2 at 3.52 and 2 at 3.54 Å) [distorted icosahedron]", "Pd1": "2 Pd at 2.79 Å and 7 Y (1 at 2.89, 4 at 2.96 and 2 at 3.15 Å)", "Pd2": "2 Mg at 2.66 Å, 1 Pd at 2.79 Å and 6 Y at 3.01 to 3.12 Å"}, "lowest_mixture_of_other_formulas": [{"formula": "YPd", "space_group": "Cmcm", "share_of_atoms": 0.571, "formation_energy_eV_per_atom": -0.921, "structure_is_from": "the Materials Project"}, {"formula": "YMgPd", "space_group": "P-62m", "share_of_atoms": 0.429, "formation_energy_eV_per_atom": -0.688, "structure_is_from": "the Materials Project"}], "energy_above_that_mixture_meV_per_atom": 41}, "notes_on_the_results": {"notes": ["No lower state came from starting with parallel or opposed spins."]}, "run_times": {"relaxation_and_ground_state": ["The learned potential PET-MAD, first guess at the structure, which DFT may not use (14 atoms): 13 s on 4 vCPUs (Intel Xeon).", "r²SCAN single point, 2 runs (14 atoms): 13 s (120 k-points, light settings) and 38 s (40 k-points, spin-polarised) on 4 vCPUs (AMD EPYC).", "r²SCAN single point, 9 runs: from 10 s (14 atoms, 288 k-points) to 26 s (28 atoms, 60 k-points, spin-polarised, light settings) on 16 vCPUs (AMD EPYC), summing to 2.2 min.", "r²SCAN relaxation (14 atoms, 180 k-points, 7 steps): 22 s on 16 vCPUs (AMD EPYC).", "r²SCAN single point with band energies (14 atoms, 160 k-points, bands at 147 k-points): 23 s on 16 vCPUs (AMD EPYC).", "Together these used 52 vCPU-minutes."]}}